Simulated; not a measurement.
{"formula": "Sr2ZnMoO6", "space_group": "I4/m", "property": "lattice thermal conductivity", "of": {"temperature_K": 600}, "method": {"name": "the phonons' Boltzmann equation with three-phonon, four-phonon and isotope scattering, and wave-like tunnelling between branches, on forces from r²SCAN", "program": "The DFT code, phono3py 4.13 and FourPhonon 1.3, with our own scripts for the force constants", "known_error": "In our tests near 300 K, some in PBEsol, crystals that were too anharmonic for this method or had imaginary modes came out at 0.3 to 4 times the measured value."}, "notes": ["An element's sites are numbered in the order in which the structure lists them.", "Wavevectors q are in the reciprocal axes of the conventional cell.", "The remaining notes are on the crystal's structure and ground state.", "The gap in r²SCAN is typically 20 to 30% too narrow, by our tests."], "caution": "Some of these results are doubtful; see the notes after them.", "values": {"conductivity_W_per_m_K": null}, "structure": {"cell": {"a": 5.562, "c": 8.019}, "sites": [["Sr", "4d", 0, 0.5, 0.25], ["Zn", "2a", 0, 0, 0], ["Mo", "2b", 0, 0, 0.5], ["O", "4e", 0, 0, 0.2607], ["O", "8h", 0.2189, 0.302, 0]], "relaxed_in": "r²SCAN", "starting_structure": "a measured one from the Crystallography Open Database"}, "ground_state": {"method": "r²SCAN", "program": "dft", "energy_above_hull_meV_per_atom": 3, "magnetic_order": "none"}, "notes_on_the_results": {"notes": ["The conductivity isn't settled, since at 600 K the calculated widths of its phonons are on average 15.9% of their frequencies, counting none as over 100%, and we trust this perturbation theory only up to 8%. The fitted force constants give no imaginary phonon.", "The solution itself came to 1.29 W/(m K), as a mean over directions. That and the figures below may be far off, and count as no values. In our tests, crystals that were too anharmonic mostly came out at 0.4 to 0.9 times their measured conductivities, but CuI at 4 times. The force constants were fitted to the forces in 128 randomly displaced supercells, with Born charges found by perturbation theory with r²SCAN.", "By direction, the solution came to 1.23 W/(m K) in the plane of a and b, and 1.43 along c.", "The heat capacity is 3.14 MJ/(m³ K). In displacements as large as classical thermal motion's, the cubic forces are 21% of the harmonic ones. The strongest bonds set that figure, which says little of a loosely held atom. Over all the modes, most of which carry little heat, the phonons' widths are on average 15.9% of their frequencies. Four-phonon collisions make 31% of the scattering of those that carry the heat.", "Half of the heat is carried by phonons below 155 cm⁻¹, and nine tenths below 530, in a spectrum that reaches 810 and whose widest gap runs from 464 to 509. Half is carried by free paths of over 0.43 nm, in modes that hold 11% of the heat capacity. Half is carried by phonons that are faster than 2.1 km/s, and half by those that live longer than 0.22 ps. These medians follow whichever modes still carry the heat, so more scattering can raise them.", "By frequency, in steps of 100 cm⁻¹ from zero, the shares of the heat are 34, 30, 12, 8, 5 and 7%, with 3% above 600. By branch, counted from the lowest at each wavevector, the first 6 carry 10, 17, 2, 3, 5 and 2%, and the other 24 together 61%.", "These are the 8 modes with the largest shares of the heat on this mesh of 810 wavevectors, each with its number of equivalent wavevectors, its frequency, speed and lifetime, and their joint share: branch 2 at q = (1/9, 0, 0), ×4, 21 cm⁻¹, 3.1 km/s, 3.9 ps, 2.1%; branch 2 at q = (1/9, 1/9, 0), ×4, 34 cm⁻¹, 3.4 km/s, 2.0 ps, 1.1%; branch 2 at q = (1/9, 1/9, 1/5), ×8, 43 cm⁻¹, 3.2 km/s, 1.1 ps, 1.1%; branch 2 at q = (1/9, 0, 1/5), ×8, 33 cm⁻¹, 3.1 km/s, 0.87 ps, 1.0%; branch 1 at q = (1/9, 0, 1/5), ×8, 32 cm⁻¹, 2.9 km/s, 0.76 ps, 0.7%; branch 5 at q = (2/9, 0, 0), ×4, 81 cm⁻¹, 5.4 km/s, 0.53 ps, 0.7%; branch 2 at q = (2/9, 0, 0), ×4, 40 cm⁻¹, 2.9 km/s, 1.7 ps, 0.6%; branch 2 at q = (2/9, 1/9, 1/5), ×8, 55 cm⁻¹, 2.9 km/s, 0.86 ps, 0.6%. The modes nearest Γ also stand for the longer waves that the mesh misses, so their shares, and those of the lowest frequencies, depend on the mesh. The four-phonon rates are sampled at random, so the lifetime and share of a mode that is scattered mostly that way can be far off.", "It would be 25% higher without four-phonon scattering, the same with one isotope of each element, and the same by relaxation times, which treat every collision as resisting the flow. Tunnelling between modes gives 63% of it, or 0.82 W/(m K), which is left out of the shares of the heat above. In grains of 100 nm, whose walls scatter every phonon, it is 1.29 W/(m K), or 100% as much. Of the heat in those grains, tunnelling aside, half is carried below 157 cm⁻¹ and nine tenths below 532, and the lowest three branches carry 29%. With the bulk crystal's tunnelling, the conductivity within such a grain is 1.22 W/(m K) along a, 1.22 along b and 1.42 along c. Tunnelling isn't calculated again for the mean values without four-phonon scattering, with one isotope of each element and in grains, but is held at 0.82 W/(m K).", "By the fitted force constants, the lowest optical mode at Γ is 42 cm⁻¹, with 91% of its kinetic energy on O (50% on O1 and 41% on O2); and the lowest mode of the waves that double the cell, at q = (1/2, 1/2, 0), is 31 cm⁻¹, with 73% of its kinetic energy on O (37% on O1 and 35% on O2) and 27% on Sr. Under 40 cm⁻¹ the fit can be off by tens of cm⁻¹, and can hide a weak instability.", "At 600 K its phonons are strongly damped. Heat then also shifts their frequencies, which is left out, and can change the value by a third or more.", "Its harmonic spectrum, by frozen waves, leaves it unsettled whether any mode is imaginary. The lowest came out at 11i cm⁻¹ at q = (1/4, 1/4, 0)."]}, "run_times": {"this_property": ["Drawing of randomly displaced supercells: 2 s on 4 vCPUs (AMD EPYC).", "r²SCAN single point, 110 runs: from 12 s (30 atoms, 12 k-points) to 45 s (40 atoms, 12 k-points) on 4 vCPUs (AMD EPYC), summing to 37 min.", "r²SCAN single point, 22 runs (50 atoms): from 6 s to 13 s (both of those: 9 k-points) on 16 vCPUs (AMD EPYC), summing to 3.5 min.", "r²SCAN DFPT permittivity and Born charges with their ground state (10 atoms, 5×5×5 k-mesh, further k-points of its own for the field's response): 10 s on 16 vCPUs (AMD EPYC).", "phono3py and FourPhonon, phonon Boltzmann transport with three-phonon scattering and randomly sampled four-phonon processes, after a fit of force constants to given forces (10 atoms, 810 three-phonon q-points): 2.8 min on 16 vCPUs (Intel Xeon).", "Together these used 4.2 vCPU-hours."]}}